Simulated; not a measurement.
{"formula": "InAlSe2", "space_group": "P-1", "property": "Bader charges", "method": {"name": "r²SCAN+rVV10, with Bader's analysis of the density", "program": "our DFT code", "known_error": "In our tests on over 100 crystals, our DFT code's and VASP's mean charges of an element differed by 0.01 e in the median, and by about 0.3 e at most, in perchlorates, where our DFT code's match a calculation with all the electrons."}, "notes": ["A Bader charge is not an oxidation state: in a salt it's usually smaller, and in an alloy it also counts how the atoms share the space.", "Our own script averages the atoms' charges, and gives any maximum of the density on a bond between two like atoms of a non-metal or metalloid to those atoms."], "caution": "The crystal's structure or ground state is in some doubt; see the notes after the results.", "values": {"mean_charges_e": {"In": 0.62, "Al": 2.22, "Se": -1.42}, "mean_basin_volumes_Å3": {"In": 27.7, "Al": 6.1, "Se": 36.6}}, "structure": {"cell": {"a": 6.158, "b": 6.362, "c": 6.974, "alpha": 104.51, "beta": 102.56, "gamma": 118.32}, "sites": [["In", "2i", 0.2139, 0.1929, 0.4006], ["Al", "2i", 0.2534, 0.5153, 0.0002], ["Se", "2i", 0.1461, 0.6483, 0.2987], ["Se", "2i", 0.3254, 0.1712, 0.9962]], "relaxed_in": "r²SCAN+rVV10", "starting_structure": "a calculated one from the Alexandria database"}, "ground_state": {"method": "r²SCAN+rVV10", "program": "our DFT code", "energy_above_hull_meV_per_atom": 62, "magnetic_order": "none"}, "notes_on_the_results": {"notes": ["The remaining notes are on the crystal's structure and ground state.", "The crystal's relaxation began in space group P1 with 8 atoms in the primitive cell, and ended within 0.03 Å of the higher symmetry of space group P-1.", "The crystal lies 62 meV per atom above another structure of this formula, one from OQMD in space group I4/mcm.", "At its size, the gap in r²SCAN+rVV10 is typically 20 to 40% too narrow, by our tests, and can be under half the real one."]}, "run_times": {"this_property": ["Our DFT code, r²SCAN+rVV10 single point with Bader charges (8 atoms, 6×6×6 k-mesh): 22 s on 16 vCPUs (Intel Xeon)."]}}